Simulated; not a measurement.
{"formula": "NaCa2TcH6", "space_group": "Fm-3m", "property": "band gap", "method": {"name": "HSE06, without phonons or spin–orbit coupling, but for the values that name the coupling", "program": "dft", "known_error": "In our tests on 150 semiconductors to which it gave 1 to 4 eV, HSE06 missed the measured gap by 0.3 eV on average, and was up to about 1 eV too narrow in ionic ones."}, "values": {"band_gap_eV": 3.05, "gap_type": "direct", "valence_top_at": "X", "conduction_bottom_at": "X", "least_direct_gap_eV": 3.05, "band_gap_with_spin_orbit_eV": 3.02}, "structure": {"cell": {"a": 7.551}, "sites": [["Na", "4a", 0, 0, 0], ["Ca", "8c", 0.25, 0.25, 0.25], ["Tc", "4b", 0.5, 0.5, 0.5], ["H", "24e", 0.268, 0, 0]], "relaxed_in": "r²SCAN", "starting_structure": "a calculated one from the Open Quantum Materials Database"}, "ground_state": {"method": "r²SCAN", "program": "dft", "energy_above_hull_meV_per_atom": 0, "band_gap_eV": 2.17, "magnetic_order": "none"}, "notes_on_the_results": {"notes": ["The valence bands are as high at W, to within 0.01 eV.", "The gap with spin–orbit coupling is HSE06's, less the 0.03 eV that the coupling takes from the gap in r²SCAN on this structure."]}, "run_times": {"this_property": ["HSE06 single point with band energies (10 atoms, 5×5×5 k-mesh, bands at 3 k-points): 11 s on 16 vCPUs (AMD EPYC).", "r²SCAN+SOC single point with band energies (10 atoms, 5×5×5 k-mesh, with a search for the band edges over many further k-points): 7 s on 16 vCPUs (Intel Xeon).", "Together these used 4.8 vCPU-minutes.", "Of these, the runs added for a study of the band edges with spin–orbit coupling (methods run: r²SCAN+SOC) used 1.9 vCPU-minutes.", "A calculation may also rest on runs that weren't added for it."]}}